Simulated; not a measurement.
{"formula": "Rb3Bi2PuS6", "space_group": "C2/m", "property": "effective masses", "method": {"name": "r²SCAN+rVV10 without spin–orbit coupling or phonons, as the bare bands' conductivity masses, averaged over each edge's carriers at 300 K", "program": "The DFT code and BoltzTraP2 26.3.1"}, "notes": ["A carrier's mass is the harmonic mean over directions.", "The distance to the next band is the least at one k-point, among the states within 0.1 eV of the edge.", "The moments are held in their order, which a real crystal may have lost at 300 K. Another order, even of nearly the same energy, can halve or double a heavy mass.", "Values are capped at 50 mₑ. A heavier mass is only rough, and the interpolation's noise can make it far too light.", "In reality an actinide's 5f bands are much changed by spin–orbit coupling and by correlation, which are left out, so the figures for any edge that is made of them are only a rough guide.", "The remaining notes are on the crystal's structure and ground state.", "A partly filled 5f shell has several states in r²SCAN, and a calculation can end in one that is up to 0.1 eV per atom above the lowest, with another gap and another ranking of the magnetic orders.", "r²SCAN puts the filled 5f levels of plutonium too high and the empty ones too low, so the real gap may be much wider than r²SCAN's.", "The ground state's two gaps alone don't show whether spin–orbit coupling has inverted the bands.", "With spin–orbit coupling a gap in r²SCAN+rVV10 is usually too narrow, unless the bands are inverted, so it needn't be nearer the real one than the gap without.", "r²SCAN+rVV10 can choose the wrong magnetic order, or give one to a crystal that really has none."], "caution": "Some of these results are doubtful; see the notes after them.", "values": {"electron_mass_mₑ": 13, "electron_masses_by_direction_mₑ": {"along a": 5.4, "along b": 26, "normal to the ab plane": "over 50"}, "electron_density_of_states_mass_mₑ": 8.7, "effective_density_of_conduction_states_at_300_K_per_cm3": 6.5e+20, "distance_to_the_next_conduction_band_of_its_spin_eV": 0.0, "hole_mass_mₑ": "over 50", "hole_masses_by_direction_mₑ": {"along a": "over 50", "normal to the ab plane": "over 50", "along b": "over 50"}, "hole_density_of_states_mass_mₑ": 19, "effective_density_of_valence_states_at_300_K_per_cm3": 2.1e+21, "distance_to_the_next_valence_band_of_its_spin_eV": 0.19}, "structure": {"cell": {"a": 7.202, "b": 12.442, "c": 7.979, "beta": 107.58}, "sites": [["Rb", "2a", 0, 0, 0], ["Rb", "4g", 0, 0.3312, 0], ["Bi", "4h", 0, 0.1665, 0.5], ["Pu", "2d", 0, 0.5, 0.5], ["S", "4i", 0.2354, 0, 0.702], ["S", "8j", 0.2322, 0.3348, 0.6995]], "relaxed_in": "r²SCAN+rVV10", "starting_structure": "a calculated one from the Alexandria database"}, "ground_state": {"method": "r²SCAN+rVV10", "program": "dft", "energy_above_hull_meV_per_atom": 0, "magnetic_order": "antiferromagnetic"}, "notes_on_the_results": {"notes": ["Spin–orbit coupling, which is left out, takes much of r²SCAN+rVV10's gap, so the real masses may be far from these, and even several times lighter.", "Electrons: 5.42 mₑ along a, 26.2 along b and 95 normal to the ab plane, with a harmonic mean of 12.9. Their density-of-states mass, with all bands and valleys, is 8.75 mₑ. At the edge's own wavevector, the next band of its spin lies 0.08 eV higher. Among the states within 0.1 eV of the edge, that vertical distance falls to zero.", "Holes: 130 mₑ along a, 4000 normal to the ab plane and 6900 along b, with a harmonic mean of 380. Their density-of-states mass, with all bands and valleys, is 19.2 mₑ. At the edge's own wavevector, the next band of its spin lies 0.25 eV lower. Among the states within 0.1 eV of the edge, that vertical distance falls to about 0.19 eV.", "HSE06 puts a band edge in another valley, so the masses may differ from these.", "The gap of these bands, 1.03 eV, is well under HSE06's, 2.66, so their edges may be other states than the real ones, or have other shapes.", "The magnetic cell is twice as large as the crystal's primitive cell. That folds the bands, so the next band can be the same one, brought from another wavevector.", "The remaining notes are on the crystal's structure and ground state.", "The ground state's moments on plutonium are the spins alone, without the orbital moments that spin–orbit coupling brings. The real moments on plutonium, and their order, may be quite different, or they may vanish."], "on_the_method": {"known_error": "We have no test on magnets or on bands as narrow as its electrons' and holes', whose masses depend strongly on the functional, and whose real carriers often hop as small polarons."}}, "run_times": {"this_property": ["r²SCAN+rVV10 single point with band energies, 5 runs (24 atoms, 60 k-points, spin-polarised): from 1.8 min (bands at 32 k-points) to 12 min (bands at 320 k-points) on 16 vCPUs (Intel Xeon), summing to 33 min.", "BoltzTraP2, band interpolation and Boltzmann transport (24 atoms, 14 bands, 83 irreducible k-points): 5 s on 4 vCPUs (AMD EPYC).", "Together these used 8.7 vCPU-hours."]}}